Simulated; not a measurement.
{"formula": "VCrRh6", "space_group": "P-6m2", "property": "altermagnetism and spin splitting", "method": {"name": "r²SCAN", "program": "dft", "known_error": "Its classing of a given order agreed with a second analysis for all 137 antiferromagnets in our tests, so it is as sure as the calculated order and structure."}, "notes": ["In the calculated order, spins are opposed in all of the Cr–Cr pairs at 4.28 Å and in none at 5.39 Å. The real crystal's pattern can be another.", "The remaining notes are on the crystal's structure and ground state.", "r²SCAN puts the magnetic metals Cr, Fe and Co too low in energy beside many of their compounds, so one that has been made can seem unstable, most of all where that element is among its competing phases.", "r²SCAN can give a metal moments that are too large, or that the real one lacks, and can choose the wrong order."], "structure": {"cell": {"a": 5.387, "c": 4.28}, "sites": [["V", "1a", 0, 0, 0], ["Cr", "1d", "1/3", "2/3", 0.5], ["Rh", "3j", 0.4981, 0.5019, 0], ["Rh", "3k", 0.8338, 0.1662, 0.5]], "relaxed_in": "r²SCAN", "starting_structure": "a calculated one from the Open Quantum Materials Database"}, "values": {"is_altermagnet": false, "largest_spin_moment_within_a_sphere_μB": 2.49}, "ground_state": {"method": "r²SCAN", "program": "dft", "energy_above_hull_meV_per_atom": 12, "magnetic_order": "antiferromagnetic"}, "notes_on_the_results": {"notes": ["It isn't an altermagnet, since a translation takes one spin's atoms to the other's, which makes the two spins' bands the same at every k-point. None of the orders that were searched is one."]}}